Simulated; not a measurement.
{"title": "The resistivity that dilute C adds to TiSi2", "method": "Plane-wave PAW DFT in our DFT code, at 570 eV with a Fermi–Dirac smearing of 0.1 eV. In a small cell of 96 sites, r²SCAN relaxed each defect from one or more shaken starts with no symmetry, and the lowest end was searched for lower electronic and magnetic states in each functional but LAK, which is run without spin, and only where r²SCAN finds no moment. A moment that gains under 0.01 eV is dropped. That form, and up to two within 0.2 eV of it, were then relaxed with their symmetry held in a large cell of 192 sites at the crystal's own lattice, which chose between them. The resistivity is that of a lone defect in the infinite metal, to all orders in the large cell's self-consistent potential (on 3×3×3 k-points), and is averaged over its equivalent sites and orientations. One at.% is one defect for each 100 of the crystal's atoms. At the Ti site and the Si site, a separate search in that small cell began with the guest in holes beside the empty site, or in the place of an unlike neighbour that had moved onto it. A few of its lowest new ends were further starts, and were ranked in the large cell too. One is taken if it's lower by about 0.02 eV or more. At the Si site, a lower form of another sort, with the guest well off that site or a host atom off its own, is given separately, as a pair. Its gain is from the final runs, while the energies of the next lowest ends are the relaxations', so the two can differ. PBEsol, RPBE and LAK take the same structure, scaled to their own volume of the crystal. It's the cold, dilute limit, with no phonons, clusters or Kondo effect, and with no spin–orbit coupling unless that is named.", "our tests": "In our r²SCAN tests on about ten symmetric defects in six good metals, a denser mesh or a smearing of 0.04 eV changed the resistivity by at most 2%, and a cell of half the size by at most 4% (or 5% for one very weak scatterer). On 28 impurities' places, about twice as many fresh starts of the same kinds found nothing lower by more than about 0.01 eV, but other kinds of start often did. The functionals' spread is no bound on the error. Every guest between the sites also had a separate search, which began with it in a host atom's place. That found a lower form for about one in twelve, all in compounds, and their records give that form or tell of it. About half of all the guests between the sites also had a wider search in VASP, which led to a form lower than ours for about 4% of them, so some of the rest probably have one too. Where H, B, C, N, O, F, P, S, Cl or Ar stands for a host atom, it was also searched from farther off that site. That found a lower form or pair at about one site in five, as their records say. Other guests had that search only in a few roomy hosts. About 600 of the searched sites also had a wider search in VASP, which led to a still lower form or pair at about 4% of them, so some of the rest probably have one too.", "lab check": "This method passed its lab check on elemental metals. The main method differed from the measured residual resistivities of 67 solutes and vacancies, in 12 elemental metals, by 30% on average, where our limit for passing is 35%. The 6 vacancies were off by a factor of 1.6 on average (5 too high), and the 12 solutes in cobalt by a factor of 1.6 on average (11 too low). The worst was a magnetic solute, too low by a factor of 4.9 in r²SCAN, but within a quarter in three other functionals. The main method differed from 6 less certain values, among them Ru's only two, by a factor of 2.3 on average. We found no measurement for Rh, Ir or a compound.", "host": {"formula": "TiSi2", "structure": "C54", "space group": "Fddd (70)", "a, b and c in r²SCAN, Å": [4.779, 8.229, 8.523]}, "defects": [{"defect": "C between the sites", "the added resistivity in the dilute limit, in µΩ·cm per at.%, as a mean over directions": {"r²SCAN": 14.7, "PBEsol": 14.7, "RPBE": 14.7, "LAK": 14.5}, "the methods' range, as % of their mean": 1, "that resistivity along each axis, in r²SCAN": {"a": 10.5, "b": 12.8, "c": 20.7}, "that resistivity from the small cell, in r²SCAN": {"relaxed": 15.1}, "the relaxed defect, in r²SCAN": {"nearest atoms' distances from it, Å (and those of their sites in the perfect crystal)": ["2 Si at 1.92 (1.63)", "2 Si at 2.01 (1.84)"], "largest move of a host atom, Å": 0.31, "swelling of the crystal at a fixed number of sites, Å³, from the stress": 3.7, "Bader charge, e": -2.7, "host atoms' median Bader charges, e": {"Ti": 1.25, "Si": -0.62}}, "search": {"starts": 7, "of which ended in this form": 4, "next lowest ends, in r²SCAN": [{"eV higher, in the small cell": 0.51, "nearest atoms": {"Si": 2, "Ti": 1}, "shortest distance, Å": 1.77}, {"eV higher, in the small cell": 0.94, "nearest atoms": {"Si": 3, "Ti": 1}, "shortest distance, Å": 1.85}]}}, {"defect": "C in a hole 2.7 Å from a vacancy on the Ti site", "the added resistivity in the dilute limit, in µΩ·cm per at.%, as a mean over directions": {"r²SCAN": 44.4, "PBEsol": 44.9, "RPBE": 44.1, "LAK": 43.4}, "the methods' range, as % of their mean": 3, "that resistivity along each axis, in r²SCAN": {"a": 40.1, "b": 37.7, "c": 55.3}, "that resistivity from the small cell, in r²SCAN": {"relaxed": 43.9, "with the host's atoms left on their sites": 43.8}, "the relaxed defect, in r²SCAN": {"nearest atoms' distances from it, Å (and those of their sites in the perfect crystal)": ["1 Si at 1.89 (1.57)", "1 Si at 1.92 (1.68)", "1 Si at 1.97 (1.81)", "1 Si at 2.02 (1.88)"], "largest move of a host atom, Å": 0.35, "distance from the site's middle, Å": 2.71, "swelling of the crystal at a fixed number of sites, Å³, from the stress": 0.8, "Bader charge, e": -2.74, "host atoms' median Bader charges, e": {"Ti": 1.25, "Si": -0.62}}, "search": {"starts": 12, "of which ended in this form": 1, "next lowest ends, in r²SCAN": [{"eV higher, in the large cell": 0.1, "nearest atoms": {"Si": 3}, "shortest distance, Å": 1.83}, {"eV higher, in the small cell": 0.54, "nearest atoms": {"Si": 4}, "shortest distance, Å": 1.89}, {"eV higher, in the small cell": 0.63, "nearest atoms": {"Si": 2}, "shortest distance, Å": 1.79}]}}, {"defect": "C on the Si site", "the added resistivity in the dilute limit, in µΩ·cm per at.%, as a mean over directions": {"r²SCAN": 7.78, "PBEsol": 7.46, "RPBE": 7.66, "LAK": 7.72}, "the methods' range, as % of their mean": 4, "that resistivity along each axis, in r²SCAN": {"a": 7.1, "b": 7.37, "c": 8.87}, "that resistivity from the small cell, in r²SCAN": {"relaxed": 7.6, "with the host's atoms left on their sites": 4.04}, "the relaxed defect, in r²SCAN": {"nearest atoms' distances from it, Å (and those of their sites in the perfect crystal)": ["1 Si at 2.08 (2.21)", "1 Ti at 2.29 (2.44)", "1 Ti at 2.42 (2.63)", "1 Si at 2.53 (2.49)", "1 Ti at 2.53 (2.59)", "1 Ti at 2.55 (2.66)"], "largest move of a host atom, Å": 0.22, "distance from the site's middle, Å": 0.42, "swelling of the crystal at a fixed number of sites, Å³, from the stress": -6.8, "Bader charge, e": -1.51, "host atoms' median Bader charges, e": {"Ti": 1.25, "Si": -0.62}}, "search": {"starts": 7, "of which ended in this form": 4, "next lowest ends, in r²SCAN": [{"eV higher, in the large cell": 0.03, "nearest atoms": {"Si": 2, "Ti": 2}, "shortest distance, Å": 2.08}, {"eV higher, in the small cell": 2.0, "nearest atoms": {"Si": 3, "Ti": 2}, "shortest distance, Å": 1.92}]}, "doubts": ["Some of these results are doubtful; see the notes after them."], "notes_on_the_results": {"doubts": ["In r²SCAN it's only metastable, since the same atoms are 0.18 eV lower as a pair: C bound to a vacancy on the Si site. But that pair is the higher in PBEsol.", "Another form lies within 0.04 eV, and may be the real one."]}}], "lower pairs": [{"defect": "C bound to a vacancy on the Si site", "the added resistivity in the dilute limit, in µΩ·cm per at.%, as a mean over directions": {"r²SCAN": 23.7, "PBEsol": 23.0, "RPBE": 23.3, "LAK": 23.4}, "the methods' range, as % of their mean": 3, "its energy less that of C on the Si site, which has the same atoms, eV": {"r²SCAN": -0.18, "PBEsol": 0.11, "RPBE": -0.06}, "that resistivity along each axis, in r²SCAN": {"a": 20.9, "b": 24.3, "c": 25.8}, "that resistivity from the small cell, in r²SCAN": {"relaxed": 23.4, "with the host's atoms left on their sites": 23.9}, "the relaxed defect, in r²SCAN": {"nearest atoms' distances from it, Å (and those of their sites in the perfect crystal)": ["1 Si at 1.92 (1.70)", "1 Si at 1.92 (1.78)", "1 Si at 1.94 (1.72)"], "largest move of a host atom, Å": 0.23, "distance from the site's middle, Å": 1.73, "swelling of the crystal at a fixed number of sites, Å³, from the stress": -1.4, "Bader charge, e": -2.54, "host atoms' median Bader charges, e": {"Ti": 1.25, "Si": -0.63}}, "search": {"starts": 8, "of which ended in this form": 1, "next lowest ends, in r²SCAN": [{"eV higher, in the large cell": 0.19, "nearest atoms": {"Si": 2, "Ti": 4}, "shortest distance, Å": 2.08}]}}], "where it sits": {"about": "Each place's energy over the lowest one's, in eV, with any host atom that it replaces returned to the crystal. Vibrations are left out, and this doesn't say how much dissolves. The energies depend on the host's chemical potentials, and are given at the two outer bounds, where one of its own point defects costs nothing. A compound that forms a second phase first can stop an eV or more short of either. A functional is left out if those defects lack it, or if in it they would form by themselves. A place that is lowest at both bounds is lowest at any composition, and otherwise these don't settle it.", "at the bound that is rich in Ti": {"between the sites": {"r²SCAN": 0.0, "PBEsol": 0.0, "RPBE": 0.0}, "in a hole 2.7 Å from a vacancy on the Ti site": {"r²SCAN": 3.52, "PBEsol": 3.68, "RPBE": 3.27}, "on the Si site": {"r²SCAN": 0.4, "PBEsol": 0.34, "RPBE": 0.3}, "bound to a vacancy on the Si site": {"r²SCAN": 0.22, "PBEsol": 0.45, "RPBE": 0.24}}, "at the bound that is rich in Si": {"between the sites": {"r²SCAN": 0.13, "PBEsol": 0.0, "RPBE": 0.09}, "in a hole 2.7 Å from a vacancy on the Ti site": {"r²SCAN": 0.0, "PBEsol": 0.15, "RPBE": 0.0}, "on the Si site": {"r²SCAN": 2.36, "PBEsol": 2.11, "RPBE": 2.07}, "bound to a vacancy on the Si site": {"r²SCAN": 2.18, "PBEsol": 2.21, "RPBE": 2.01}}, "halfway between those": {"between the sites": {"r²SCAN": 0.0, "PBEsol": 0.0, "RPBE": 0.0}, "in a hole 2.7 Å from a vacancy on the Ti site": {"r²SCAN": 1.69, "PBEsol": 1.92, "RPBE": 1.59}, "on the Si site": {"r²SCAN": 1.32, "PBEsol": 1.23, "RPBE": 1.14}, "bound to a vacancy on the Si site": {"r²SCAN": 1.13, "PBEsol": 1.33, "RPBE": 1.08}}}, "series": ["The resistivity of C between the sites in conductors for wiring", "The resistivity of foreign atoms between the sites of TiSi2", "The resistivity of C in place of an atom in conductors for wiring", "The resistivity of foreign atoms on the Ti site of TiSi2", "The resistivity of foreign atoms on the Si site of TiSi2", "The resistivity of C paired with a vacancy or a displaced atom in conductors for wiring"], "structures, in r²SCAN": {"crystal": {"primitive vectors, Å": [[2.3894, 4.1146, 0.0], [-2.3894, 4.1146, 0.0], [2.3894, 0.0, 4.2614]], "atoms, Å": ["Ti 1.1947 6.172 2.1307", "Ti 0 4.1146 0", "Si 1.1947 0.7206 2.1307", "Si 1.1947 3.394 2.1307", "Si 0 1.3367 0", "Si 0 6.8926 0"], "supercell, in primitive vectors": [[2, 0, 2], [-4, 2, 2], [2, -4, -2]]}, "C between the sites": {"place in the crystal, Å": [-2.389, 4.115, 0.937], "nearest atoms, from there": ["C 0 0 0", "Si -0.119 1.518 -1.165", "Si 0.119 -1.518 -1.165", "Si 1.256 0.749 1.38", "Si -1.256 -0.749 1.38", "Ti 2.317 0.001 -0.926", "Ti -2.317 -0.001 -0.926", "Ti 1.161 -1.979 1.174", "Ti -1.161 1.979 1.174", "Ti 0 0 3.435", "Si 1.217 -0.68 -3.144", "Si -1.217 0.68 -3.144", "Si 1.188 3.351 1.181", "Si -1.188 -3.351 1.181", "Si 2.385 2.784 -0.958", "Si -2.385 -2.784 -0.958", "Si 2.411 -2.788 -0.936", "Si -2.411 2.788 -0.936", "Si -3.576 0.726 1.194", "Si 3.576 -0.726 1.194", "Ti 1.213 2.066 -3.122", "Ti -1.213 -2.066 -3.122", "Ti 0.003 4.118 -0.94", "Ti -0.003 -4.118 -0.94", "Ti 3.557 2.047 1.196", "Ti -3.557 -2.047 1.196"]}, "C in a hole 2.7 Å from a vacancy on the Ti site": {"place of the site that lost its atom, Å": [1.195, 6.172, 2.131], "nearest atoms, from there": ["Si 1.088 -0.648 -2.05", "Si -1.099 0.627 -2.062", "Si 1.15 0.664 2.051", "Si -1.016 -0.521 2.254", "Si -2.343 1.303 0.018", "Si 2.356 -1.321 0.019", "C -1.18 -2.124 1.206", "Si 2.374 1.357 -0.035", "Si 0.063 -2.727 -0.191", "Si -2.406 -1.328 -0.194", "Si 0.006 2.787 -0.008", "Ti 1.121 -2.091 2.142", "Ti -1.194 2.088 2.148", "Ti 1.196 2.085 -2.163", "Ti -1.208 -2.093 -2.27", "Si -1.189 3.37 -2.128", "Si 1.188 3.377 2.117", "Si 3.564 -0.726 2.141", "Si -3.562 0.728 2.146", "Si 3.575 0.724 -2.14", "Si 1.256 -3.412 -2.222", "Si -3.651 -0.711 -2.234", "Si -0.01 1.323 -4.267", "Si 0.017 1.327 4.268", "Si 0.029 -1.317 -4.297", "Si -1.334 -3.601 2.37", "Si -0.004 -1.35 4.32", "Ti -3.504 -2.046 2.108", "Ti -2.355 -4.044 0.014"]}, "C on the Si site": {"place in the crystal, Å": [1.195, 0.721, 2.131], "nearest atoms, from there": ["C 0.281 -0.151 0.272", "Ti 1.116 -0.65 -1.941", "Ti -1.117 -0.695 1.995", "Si 1.139 0.584 2.023", "Si -1.225 0.625 -2.163", "Si -0.005 2.659 -0.015", "Ti 0.007 -2.67 0.022", "Ti 2.348 1.289 -0.011", "Ti -2.37 1.311 -0.008", "Si -2.438 -1.452 -0.017", "Si 2.433 -1.463 0.053", "Si -1.213 -2.029 -2.118", "Si -1.194 2.069 2.112", "Si 1.188 2.093 -2.13", "Si 1.247 -2.101 2.169", "Ti 1.191 3.373 2.114", "Ti -1.195 3.393 -2.128", "Si -3.579 0.621 2.114", "Si 3.579 0.624 -2.113", "Si 1.175 -3.469 -2.104", "Si -1.184 -3.485 2.119", "Ti -3.597 -0.712 -2.141", "Ti 3.601 -0.723 2.149", "Ti 0.009 1.324 4.228", "Si 0.014 -1.425 -4.221", "Ti 0 1.346 -4.263", "Si -0.003 -1.445 4.232"]}, "C bound to a vacancy on the Si site": {"place of the site that lost its atom, Å": [1.195, 0.721, 2.131], "nearest atoms, from there": ["C -1.19 -0.761 -1", "Ti 1.122 -0.712 -2.1", "Ti -1.169 -0.691 2.128", "Si 1.196 0.621 2.134", "Si 0.015 2.608 0.011", "Si -1.234 0.721 -2.222", "Ti -2.388 1.272 -0.015", "Ti -0.028 -2.709 -0.032", "Si 2.344 -1.377 0.006", "Ti 2.429 1.357 0.013", "Si -2.528 -1.501 0.162", "Si -1.164 2.02 2.096", "Si 1.177 -2.008 2.101", "Si 1.187 2.011 -2.1", "Si -1.117 -2.193 -2.299", "Ti -1.192 3.378 -2.115", "Ti 1.199 3.396 2.13", "Ti -3.541 -0.733 -2.121", "Si 3.579 0.612 -2.126", "Si -3.594 0.615 2.126", "Ti 3.598 -0.72 2.135", "Si -1.185 -3.481 2.124", "Si 1.21 -3.493 -2.129", "Ti -0.001 1.343 4.271", "Ti 0.004 1.335 -4.274", "Si -0.008 -1.432 4.267", "Si 0.02 -1.41 -4.295"]}}, "run_times": ["r²SCAN relaxation of the perfect crystal in our DFT code (6 atoms): 26 s on 8 vCPUs (AMD EPYC).", "r²SCAN relaxations from several starts, without symmetry, in our DFT code, 5 runs (96 to 97 atoms): 428 to 2,294 s each on 16 vCPUs (AMD EPYC).", "r²SCAN search for lower electronic states in our DFT code, 4 runs (96 to 97 atoms): 446 to 1,472 s each on 16 vCPUs (AMD EPYC, Intel Xeon).", "PBEsol stresses of the perfect crystal, for its volume, in our DFT code (6 atoms): 46 s on 8 vCPUs (AMD EPYC).", "PBEsol search for lower electronic states in our DFT code, 4 runs (96 to 97 atoms): 194 to 737 s each on 16 vCPUs (AMD EPYC, Intel Xeon).", "RPBE stresses of the perfect crystal, for its volume, in our DFT code (6 atoms): 32 s on 8 vCPUs (AMD EPYC).", "RPBE search for lower electronic states in our DFT code, 4 runs (96 to 97 atoms): 241 to 318 s each on 16 vCPUs (AMD EPYC).", "r²SCAN relaxation in our DFT code, 6 runs (192 to 193 atoms): 258 to 1,452 s each on 16 vCPUs (AMD EPYC, Intel Xeon).", "r²SCAN residual resistivity in our DFT code, 11 runs (96 to 193 atoms): 160 to 540 s each on 16 vCPUs (AMD EPYC).", "PBEsol residual resistivity in our DFT code, 4 runs (192 to 193 atoms): 273 to 355 s each on 16 vCPUs (AMD EPYC).", "RPBE residual resistivity in our DFT code, 4 runs (192 to 193 atoms): 350 to 1,009 s each on 16 vCPUs (AMD EPYC, Intel Xeon).", "LAK stresses of the perfect crystal, for its volume, in our DFT code (6 atoms): 49 s on 8 vCPUs (AMD EPYC).", "LAK residual resistivity in our DFT code, 4 runs (192 to 193 atoms): 391 to 837 s each on 16 vCPUs (AMD EPYC, Intel Xeon).", "r²SCAN single point on the perfect supercell in our DFT code, 2 runs (96 to 192 atoms): 23 to 41 s each on 16 vCPUs (AMD EPYC).", "PBEsol single point on the perfect supercell in our DFT code (192 atoms): 27 s on 16 vCPUs (AMD EPYC).", "RPBE single point on the perfect supercell in our DFT code (192 atoms): 26 s on 16 vCPUs (AMD EPYC).", "r²SCAN stresses of the perfect crystal, for its volume, in our DFT code (6 atoms): 47 s on 8 vCPUs (AMD EPYC)."]}